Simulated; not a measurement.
{"material": "amorphous Ti₀.₇Zr₀.₃O₂ on InSb", "family": "amorphous insulators on silicon, germanium and other cubic channels", "design": {"channel": "InSb", "host": "Ti", "guest": "Zr", "share": 0.3, "nitrogen": 0}, "what": "one periodic stack of amorphous Ti₀.₇Zr₀.₃O₂ and InSb(001), with two interfaces", "formula": "In48Ti42Zr18O132Sb40", "method": "A stack is periodic, with two abrupt interfaces on InSb(001), and has no native oxide, interlayer, hydrogen or fixed charge. Both of the channel's faces end in In. The insulator has just enough extra anions to take the electrons of the faces' cut bonds. The insulator was melted and quenched between the faces by the learned potential PET-MAD, with every mass set to 25 u, under restraints that keep the channel whole, its back bonds free of anions, the anions apart and the film unpolarised. Then r²SCAN relaxed it for up to about eight steps at one k-point, with the channel's inner planes held, and lined up the two sides by the potentials at their atoms. The insulator's edges are medians over 6 cells of the glass alone, which PET-MAD quenched and r²SCAN relaxed. They are from PBE0 with 1/ε∞ of exact exchange, in one snapshot of PET-MAD's zero-point and 300 K vibrations. The channel's edges are HSE06's at r²SCAN's lattice, with the valence edge raised as spin–orbit coupling raises r²SCAN's. The code is our DFT code, but for the channel's lattice and spin–orbit shift and the glass's ε∞, which are VASP's.", "check_against_measurements": {"summary": "This method failed its check, against internal photoemission from one group on 12 channels and photoemission from seven groups on silicon. Between channels, a change in the insulator's conduction edge over the channel's valence edge was 0.68 eV off (root mean square), where 0.5 was allowed and predicting no change gives 0.70. A change of insulator was 0.69 eV off for electrons, against 0.64, and 0.87 for holes, against 0.92. Without silica, both were about twice as far off as predicting no change. Against internal photoemission, the conduction edges of insulators other than silica lay 0.5 eV too low on silicon, on average, and 0.5 eV too high on germanium. Barriers for holes were 0.7 eV too high on average, and Al₂O₃'s and HfO₂'s on silicon 0.9 to 2.3 eV too high. Nine of the alloy channels weren't compared, SiGe among them. The channel's gap, which the barrier for electrons subtracts, is unchecked, as are the density, the permittivity and the bonds.", "properties": {}}, "caveats": ["The potential feels no long-range field, and it sets where the ions near the interface end up, and so the interface's dipole. Melting eight pairs again in r²SCAN moved their mean barriers by up to 0.7 eV, and the standard errors leave that out.", "A stack has a gap if r²SCAN gives it over 0.3 eV at its one k-point. The others are averaged in, and the mean is unsound if they are the majority.", "By our own rule, a cell is partly crystallised if its cations' strongest Bragg peak is over half a perfect crystal's. Glassy ones have 0.15 to 0.4 of it, and some lie between.", "The hybrid's gaps of these glasses can miss those of real films by about 2 eV either way. Silica's is 9.9 eV against a measured 8.9 (Afanas'ev and Stesmans, 2000)."], "caution": "Some of these results are doubtful; see the notes after them.", "this_stack": {"electron_barrier_ev": 1.703, "hole_barrier_ev": 2.89, "r2scan_gap_at_one_k_point_ev": 1.05}, "mean_of_all_stacks": {"electron_barrier_ev": 1.8, "hole_barrier_ev": 2.793, "percent_with_a_gap": 100.0}, "partly_crystallised": false, "strongest_bragg_peak_of_the_cations": 0.199, "mean_atom_of_the_channel_faces": {"bonds_to_insulator_anions": 2.312, "bonds_to_insulator_cations": 0.125, "bonds_along_the_face": 0.0, "share_with_under_four_bonds": 0.0}, "largest_force_left_ev_angstrom": 0.09, "quench_ps": 14.1, "structure_from_learned_potential": {"lattice_angstrom": [[13.113, 0.0, 0.0], [0.0, 13.113, 0.0], [0.0, 0.0, 32.758]], "sites_fractional": [["In", 0.0312, 0.0189, 0.5168], ["In", 0.2655, 0.1887, 0.5178], ["In", 0.0179, 0.5176, 0.4929], ["In", 0.2157, 0.7303, 0.4838], ["In", 0.474, 0.9745, 0.5026], ["In", 0.727, 0.2188, 0.4942], ["In", 0.4885, 0.5243, 0.4934], ["In", 0.7582, 0.7665, 0.5072], ["Sb", 0.1349, 0.36, 0.4565], ["Sb", 0.3749, 0.1181, 0.4497], ["Sb", 0.1082, 0.8918, 0.4467], ["Sb", 0.3597, 0.6207, 0.4389], ["Sb", 0.6223, 0.3817, 0.4538], ["Sb", 0.8839, 0.1166, 0.4521], ["Sb", 0.6243, 0.8756, 0.4547], ["Sb", 0.8573, 0.6205, 0.452], ["In", 0.0008, 0.2541, 0.4028], ["In", 0.2469, 0.9985, 0.3991], ["In", 0.9899, 0.7456, 0.4027], ["In", 0.2312, 0.481, 0.3979], ["In", 0.501, 0.2536, 0.402], ["In", 0.7536, 0.0015, 0.4014], ["In", 0.5018, 0.7529, 0.4006], ["In", 0.7459, 0.4957, 0.3997], ["Sb", 0.125, 0.125, 0.3503], ["Sb", 0.375, 0.375, 0.3503], ["Sb", 0.125, 0.625, 0.3503], ["Sb", 0.375, 0.875, 0.3503], ["Sb", 0.625, 0.125, 0.3503], ["Sb", 0.875, 0.375, 0.3503], ["Sb", 0.625, 0.625, 0.3503], ["Sb", 0.875, 0.875, 0.3503], ["In", 0.0, 0.0, 0.3002], ["In", 0.25, 0.25, 0.3002], ["In", 0.0, 0.5, 0.3002], ["In", 0.25, 0.75, 0.3002], ["In", 0.5, 0.0, 0.3002], ["In", 0.75, 0.25, 0.3002], ["In", 0.5, 0.5, 0.3002], ["In", 0.75, 0.75, 0.3002], ["Sb", 0.125, 0.375, 0.2502], ["Sb", 0.375, 0.125, 0.2502], ["Sb", 0.125, 0.875, 0.2502], ["Sb", 0.375, 0.625, 0.2502], ["Sb", 0.625, 0.375, 0.2502], ["Sb", 0.875, 0.125, 0.2502], ["Sb", 0.625, 0.875, 0.2502], ["Sb", 0.875, 0.625, 0.2502], ["In", 0.0, 0.25, 0.2001], ["In", 0.25, 0.0, 0.2001], ["In", 0.0, 0.75, 0.2001], ["In", 0.25, 0.5, 0.2001], ["In", 0.5, 0.25, 0.2001], ["In", 0.75, 0.0, 0.2001], ["In", 0.5, 0.75, 0.2001], ["In", 0.75, 0.5, 0.2001], ["Sb", 0.125, 0.125, 0.1501], ["Sb", 0.375, 0.375, 0.1501], ["Sb", 0.125, 0.625, 0.1501], ["Sb", 0.375, 0.875, 0.1501], ["Sb", 0.625, 0.125, 0.1501], ["Sb", 0.875, 0.375, 0.1501], ["Sb", 0.625, 0.625, 0.1501], ["Sb", 0.875, 0.875, 0.1501], ["In", 0.9961, 0.005, 0.0993], ["In", 0.2505, 0.249, 0.0973], ["In", 0.0036, 0.493, 0.097], ["In", 0.2548, 0.7458, 0.1012], ["In", 0.5014, 0.0016, 0.098], ["In", 0.7508, 0.2467, 0.0991], ["In", 0.4869, 0.514, 0.1005], ["In", 0.76, 0.7366, 0.0989], ["Sb", 0.1191, 0.3616, 0.0424], ["Sb", 0.3842, 0.1359, 0.0453], ["Sb", 0.1171, 0.8622, 0.0563], ["Sb", 0.3788, 0.6407, 0.0449], ["Sb", 0.6076, 0.3737, 0.0576], ["Sb", 0.8766, 0.1288, 0.0441], ["Sb", 0.62, 0.8559, 0.0529], ["Sb", 0.8667, 0.5984, 0.045], ["In", 0.9817, 0.2496, 0.9824], ["In", 0.2451, 0.9936, 0.015], ["In", 0.0024, 0.7317, 0.0037], ["In", 0.2442, 0.5069, 0.001], ["In", 0.4802, 0.3018, 0.9925], ["In", 0.7823, 0.9506, 0.0133], ["In", 0.5149, 0.7578, 0.9835], ["In", 0.7217, 0.4587, 0.9949], ["O", 0.9259, 0.3692, 0.9467], ["Ti", 0.1217, 0.0819, 0.9247], ["O", 0.447, 0.5769, 0.6708], ["O", 0.8898, 0.0074, 0.5524], ["O", 0.3665, 0.6346, 0.7408], ["O", 0.2502, 0.1463, 0.8258], ["Ti", 0.0892, 0.2401, 0.5895], ["Zr", 0.6167, 0.0712, 0.8099], ["O", 0.1973, 0.9813, 0.6779], ["O", 0.4639, 0.7987, 0.7445], ["Ti", 0.5289, 0.1561, 0.5619], ["O", 0.0118, 0.1592, 0.5525], ["O", 0.4605, 0.4196, 0.7274], ["Zr", 0.9057, 0.0851, 0.6715], ["O", 0.3756, 0.843, 0.667], ["O", 0.8071, 0.7588, 0.8972], ["O", 0.7856, 0.3215, 0.7737], ["O", 0.1127, 0.7381, 0.858], ["Zr", 0.7569, 0.3038, 0.8354], ["Ti", 0.9652, 0.5228, 0.8362], ["O", 0.7576, 0.0527, 0.6963], ["Ti", 0.6483, 0.6289, 0.8215], ["O", 0.6172, 0.1455, 0.6068], ["Ti", 0.3141, 0.5167, 0.6476], ["O", 0.506, 0.0005, 0.7697], ["O", 0.1472, 0.58, 0.9608], ["O", 0.8625, 0.2279, 0.6964], ["O", 0.206, 0.1932, 0.9073], ["O", 0.5759, 0.3451, 0.8146], ["Zr", 0.7334, 0.209, 0.7296], ["O", 0.8795, 0.8328, 0.7707], ["O", 0.2374, 0.7418, 0.5524], ["O", 0.4505, 0.5016, 0.8879], ["Ti", 0.6165, 0.763, 0.7302], ["O", 0.2361, 0.5287, 0.7831], ["Zr", 0.9116, 0.3457, 0.6555], ["O", 0.8468, 0.9457, 0.8742], ["Ti", 0.4718, 0.0967, 0.727], ["O", 0.8936, 0.2097, 0.8446], ["O", 0.6014, 0.9492, 0.6245], ["Ti", 0.2439, 0.9096, 0.5491], ["O", 0.3321, 0.7035, 0.8214], ["O", 0.763, 0.8592, 0.6457], ["Ti", 0.381, 0.9188, 0.7619], ["O", 0.5848, 0.4851, 0.9625], ["Ti", 0.4122, 0.7145, 0.6962], ["O", 0.5072, 0.085, 0.8515], ["O", 0.0129, 0.7451, 0.9379], ["Zr", 0.6489, 0.781, 0.6234], ["O", 0.8732, 0.4196, 0.8503], ["O", 0.9662, 0.544, 0.8954], ["Ti", 0.8637, 0.4398, 0.9102], ["Ti", 0.1722, 0.4259, 0.8088], ["O", 0.5921, 0.144, 0.5146], ["O", 0.5596, 0.7433, 0.6797], ["O", 0.5219, 0.6833, 0.8411], ["O", 0.1764, 0.5389, 0.6256], ["Ti", 0.6574, 0.0581, 0.6518], ["O", 0.5811, 0.1759, 0.7611], ["Zr", 0.4032, 0.7334, 0.5628], ["Ti", 0.7481, 0.8587, 0.8527], ["O", 0.4081, 0.429, 0.5313], ["O", 0.8022, 0.0601, 0.6202], ["O", 0.7139, 0.9439, 0.8093], ["O", 0.2685, 0.851, 0.7348], ["Ti", 0.3221, 0.3377, 0.7292], ["O", 0.9105, 0.7998, 0.519], ["O", 0.2852, 0.4484, 0.6952], ["O", 0.302, 0.8942, 0.9713], ["O", 0.2764, 0.3949, 0.8452], ["Zr", 0.8429, 0.902, 0.5969], ["Zr", 0.0994, 0.6315, 0.9082], ["O", 0.7233, 0.2981, 0.9781], ["O", 0.7933, 0.5351, 0.9437], ["O", 0.7518, 0.9348, 0.95], ["Ti", 0.8773, 0.1383, 0.5772], ["O", 0.5787, 0.6567, 0.7681], ["O", 0.7594, 0.1012, 0.7722], ["O", 0.4287, 0.2334, 0.7204], ["O", 0.8517, 0.448, 0.708], ["O", 0.9583, 0.9469, 0.6464], ["O", 0.3934, 0.22, 0.5571], ["O", 0.3957, 0.068, 0.9241], ["O", 0.1465, 0.7845, 0.6335], ["O", 0.3798, 0.8257, 0.8938], ["O", 0.7214, 0.5252, 0.7904], ["Ti", 0.1918, 0.6634, 0.8267], ["Zr", 0.4425, 0.9556, 0.6273], ["O", 0.5159, 0.8997, 0.9535], ["O", 0.1503, 0.0761, 0.9761], ["O", 0.1567, 0.7001, 0.7724], ["Ti", 0.7385, 0.4463, 0.7457], ["O", 0.1046, 0.5507, 0.7143], ["O", 0.336, 0.6394, 0.6057], ["O", 0.7218, 0.6494, 0.6353], ["O", 0.1112, 0.5391, 0.8441], ["O", 0.0704, 0.127, 0.6968], ["O", 0.9546, 0.7985, 0.5967], ["O", 0.39, 0.325, 0.785], ["Ti", 0.4243, 0.353, 0.5738], ["Ti", 0.4643, 0.5108, 0.9432], ["O", 0.2525, 0.6255, 0.8863], ["O", 0.2382, 0.2339, 0.6999], ["O", 0.2649, 0.6842, 0.6838], ["O", 0.3063, 0.9124, 0.5957], ["O", 0.4468, 0.5214, 0.805], ["Zr", 0.2037, 0.0059, 0.8329], ["O", 0.7707, 0.3379, 0.6293], ["Ti", 0.2386, 0.1141, 0.6641], ["O", 0.9266, 0.7136, 0.6691], ["O", 0.3485, 0.0362, 0.7305], ["O", 0.0817, 0.8386, 0.7026], ["O", 0.8973, 0.8532, 0.9909], ["Zr", 0.9045, 0.0924, 0.8912], ["O", 0.361, 0.8613, 0.5189], ["Ti", 0.2323, 0.8392, 0.683], ["O", 0.0191, 0.4519, 0.786], ["O", 0.6352, 0.8887, 0.8793], ["O", 0.609, 0.0938, 0.9246], ["O", 0.044, 0.3616, 0.617], ["O", 0.924, 0.5075, 0.6395], ["O", 0.1668, 0.1572, 0.6205], ["Ti", 0.6908, 0.2392, 0.9323], ["O", 0.6504, 0.2036, 0.6748], ["Zr", 0.4378, 0.3961, 0.8411], ["O", 0.4726, 0.0252, 0.5654], ["O", 0.6391, 0.3525, 0.729], ["O", 0.7938, 0.2185, 0.5518], ["O", 0.3763, 0.425, 0.9724], ["Ti", 0.6437, 0.289, 0.6286], ["O", 0.398, 0.2594, 0.8739], ["O", 0.6801, 0.5872, 0.8737], ["O", 0.2146, 0.9799, 0.8962], ["Ti", 0.52, 0.3112, 0.7621], ["Ti", 0.7302, 0.6498, 0.9186], ["Ti", 0.2153, 0.6169, 0.7372], ["Ti", 0.4816, 0.1504, 0.899], ["O", 0.0086, 0.1749, 0.9272], ["O", 0.0756, 0.6683, 0.5039], ["O", 0.5397, 0.2646, 0.9342], ["O", 0.5639, 0.3927, 0.6488], ["O", 0.6722, 0.5306, 0.7042], ["Ti", 0.3414, 0.9352, 0.9233], ["O", 0.1797, 0.2836, 0.5533], ["O", 0.0552, 0.0877, 0.8542], ["Ti", 0.0268, 0.2044, 0.8255], ["Ti", 0.6249, 0.9564, 0.9289], ["O", 0.2075, 0.0392, 0.5299], ["Ti", 0.545, 0.479, 0.6899], ["O", 0.9123, 0.6348, 0.8172], ["O", 0.9963, 0.9827, 0.9226], ["O", 0.3579, 0.0839, 0.6418], ["O", 0.3252, 0.9322, 0.811], ["O", 0.9453, 0.1971, 0.6252], ["O", 0.6463, 0.7038, 0.9532], ["Ti", 0.0082, 0.8115, 0.6534], ["Zr", 0.792, 0.9575, 0.7514], ["O", 0.9315, 0.0024, 0.726], ["O", 0.3582, 0.4142, 0.6174], ["Zr", 0.9048, 0.8607, 0.9293], ["O", 0.0265, 0.3548, 0.7042], ["O", 0.0649, 0.6454, 0.5828], ["Zr", 0.0834, 0.9806, 0.7271], ["O", 0.1948, 0.3381, 0.7605], ["O", 0.6893, 0.1759, 0.846], ["Zr", 0.8164, 0.6078, 0.6783], ["Ti", 0.0202, 0.7604, 0.5457], ["O", 0.7279, 0.8125, 0.5681], ["Ti", 0.0324, 0.5059, 0.6023], ["O", 0.9151, 0.6071, 0.7385], ["O", 0.7404, 0.3457, 0.8972], ["O", 0.8008, 0.1501, 0.926], ["O", 0.1122, 0.3049, 0.8416], ["Zr", 0.3942, 0.6804, 0.8816], ["Ti", 0.1935, 0.6742, 0.6044], ["Ti", 0.8461, 0.7032, 0.7727], ["O", 0.5583, 0.308, 0.5775], ["O", 0.4359, 0.6499, 0.9442], ["O", 0.0963, 0.8804, 0.5454], ["O", 0.1199, 0.9795, 0.7837], ["O", 0.9897, 0.4769, 0.553], ["O", 0.7352, 0.7369, 0.8153], ["Ti", 0.1032, 0.2521, 0.7259], ["O", 0.0378, 0.1996, 0.7708], ["O", 0.6667, 0.8881, 0.7321], ["Ti", 0.9939, 0.4895, 0.7332], ["O", 0.5286, 0.0394, 0.6811], ["Ti", 0.2536, 0.2495, 0.8626], ["Ti", 0.4425, 0.6494, 0.7897], ["O", 0.4945, 0.6502, 0.5314], ["O", 0.4981, 0.8064, 0.5983], ["O", 0.751, 0.7035, 0.7267]]}, "structure_after_r2scan": {"lattice_angstrom": [[13.113, 0.0, 0.0], [0.0, 13.113, 0.0], [0.0, 0.0, 32.758]], "sites_fractional": [["In", 0.0403, 0.024, 0.5161], ["In", 0.2726, 0.1932, 0.5191], ["In", 0.0239, 0.5228, 0.4948], ["In", 0.2218, 0.7342, 0.4871], ["In", 0.4817, 0.9798, 0.5037], ["In", 0.7326, 0.2225, 0.4949], ["In", 0.493, 0.5256, 0.4951], ["In", 0.7669, 0.7701, 0.5073], ["Sb", 0.1374, 0.3634, 0.4578], ["Sb", 0.3793, 0.1208, 0.451], ["Sb", 0.1158, 0.8932, 0.4481], ["Sb", 0.3619, 0.6223, 0.4411], ["Sb", 0.6267, 0.3849, 0.455], ["Sb", 0.888, 0.1186, 0.4526], ["Sb", 0.6291, 0.8771, 0.4556], ["Sb", 0.8634, 0.6236, 0.4533], ["In", 0.0031, 0.2573, 0.403], ["In", 0.2516, 0.0027, 0.3993], ["In", 0.9944, 0.7496, 0.4026], ["In", 0.234, 0.4836, 0.3985], ["In", 0.504, 0.2562, 0.4027], ["In", 0.7551, 0.0039, 0.4017], ["In", 0.5036, 0.7545, 0.4013], ["In", 0.7489, 0.4989, 0.4], ["Sb", 0.125, 0.125, 0.3503], ["Sb", 0.375, 0.375, 0.3503], ["Sb", 0.125, 0.625, 0.3503], ["Sb", 0.375, 0.875, 0.3503], ["Sb", 0.625, 0.125, 0.3503], ["Sb", 0.875, 0.375, 0.3503], ["Sb", 0.625, 0.625, 0.3503], ["Sb", 0.875, 0.875, 0.3503], ["In", 0.0, 0.0, 0.3002], ["In", 0.25, 0.25, 0.3002], ["In", 0.0, 0.5, 0.3002], ["In", 0.25, 0.75, 0.3002], ["In", 0.5, 0.0, 0.3002], ["In", 0.75, 0.25, 0.3002], ["In", 0.5, 0.5, 0.3002], ["In", 0.75, 0.75, 0.3002], ["Sb", 0.125, 0.375, 0.2502], ["Sb", 0.375, 0.125, 0.2502], ["Sb", 0.125, 0.875, 0.2502], ["Sb", 0.375, 0.625, 0.2502], ["Sb", 0.625, 0.375, 0.2502], ["Sb", 0.875, 0.125, 0.2502], ["Sb", 0.625, 0.875, 0.2502], ["Sb", 0.875, 0.625, 0.2502], ["In", 0.0, 0.25, 0.2001], ["In", 0.25, 0.0, 0.2001], ["In", 0.0, 0.75, 0.2001], ["In", 0.25, 0.5, 0.2001], ["In", 0.5, 0.25, 0.2001], ["In", 0.75, 0.0, 0.2001], ["In", 0.5, 0.75, 0.2001], ["In", 0.75, 0.5, 0.2001], ["Sb", 0.125, 0.125, 0.1501], ["Sb", 0.375, 0.375, 0.1501], ["Sb", 0.125, 0.625, 0.1501], ["Sb", 0.375, 0.875, 0.1501], ["Sb", 0.625, 0.125, 0.1501], ["Sb", 0.875, 0.375, 0.1501], ["Sb", 0.625, 0.625, 0.1501], ["Sb", 0.875, 0.875, 0.1501], ["In", 0.0003, 0.0016, 0.0995], ["In", 0.2567, 0.2443, 0.0971], ["In", 0.0075, 0.4897, 0.0973], ["In", 0.2595, 0.7412, 0.1015], ["In", 0.5027, 0.0013, 0.0987], ["In", 0.756, 0.241, 0.0992], ["In", 0.4909, 0.5099, 0.1003], ["In", 0.7616, 0.7342, 0.099], ["Sb", 0.1285, 0.362, 0.0425], ["Sb", 0.4001, 0.142, 0.0451], ["Sb", 0.1273, 0.8631, 0.056], ["Sb", 0.3878, 0.6408, 0.0449], ["Sb", 0.6174, 0.3721, 0.0573], ["Sb", 0.8855, 0.1281, 0.0437], ["Sb", 0.6246, 0.8578, 0.0528], ["Sb", 0.8729, 0.5975, 0.0446], ["In", 0.9975, 0.2519, 0.9839], ["In", 0.2637, 0.9942, 0.0186], ["In", 0.013, 0.7307, 0.0057], ["In", 0.2573, 0.5043, 0.0015], ["In", 0.5008, 0.3086, 0.989], ["In", 0.7911, 0.9493, 0.0145], ["In", 0.5269, 0.7622, 0.9835], ["In", 0.735, 0.4588, 0.9946], ["O", 0.9454, 0.3719, 0.9471], ["Ti", 0.1436, 0.0815, 0.928], ["O", 0.4594, 0.5851, 0.6707], ["O", 0.9024, 0.0145, 0.5533], ["O", 0.3823, 0.6419, 0.7412], ["O", 0.24, 0.1404, 0.8284], ["Ti", 0.0976, 0.2462, 0.589], ["Zr", 0.633, 0.0798, 0.8106], ["O", 0.2133, 0.9935, 0.6837], ["O", 0.4797, 0.8056, 0.7452], ["Ti", 0.5371, 0.16, 0.5631], ["O", 0.02, 0.1685, 0.5518], ["O", 0.4751, 0.4271, 0.7266], ["Zr", 0.9177, 0.0902, 0.6708], ["O", 0.3854, 0.8507, 0.6688], ["O", 0.8219, 0.7598, 0.8987], ["O", 0.8036, 0.3264, 0.7753], ["O", 0.1329, 0.7477, 0.8575], ["Zr", 0.8112, 0.2873, 0.8352], ["Ti", 0.9831, 0.5296, 0.8369], ["O", 0.7704, 0.0574, 0.6969], ["Ti", 0.6618, 0.6345, 0.8225], ["O", 0.6271, 0.1499, 0.6076], ["Ti", 0.3274, 0.5241, 0.6482], ["O", 0.5238, 0.0059, 0.7704], ["O", 0.164, 0.5783, 0.9599], ["O", 0.874, 0.2333, 0.6969], ["O", 0.2223, 0.1999, 0.9102], ["O", 0.5711, 0.3488, 0.8128], ["Zr", 0.746, 0.2159, 0.73], ["O", 0.8918, 0.8384, 0.7724], ["O", 0.2468, 0.7469, 0.5553], ["O", 0.4615, 0.5048, 0.8879], ["Ti", 0.6312, 0.7694, 0.731], ["O", 0.2552, 0.5241, 0.7829], ["Zr", 0.9222, 0.3511, 0.6563], ["O", 0.8693, 0.9437, 0.8759], ["Ti", 0.4853, 0.1029, 0.7278], ["O", 0.933, 0.1911, 0.8409], ["O", 0.611, 0.9529, 0.6265], ["Ti", 0.2517, 0.915, 0.5511], ["O", 0.3469, 0.7117, 0.8217], ["O", 0.7764, 0.8661, 0.6438], ["Ti", 0.399, 0.9259, 0.7643], ["O", 0.5956, 0.4821, 0.9628], ["Ti", 0.4252, 0.7255, 0.6968], ["O", 0.5248, 0.0838, 0.8525], ["O", 0.0289, 0.7449, 0.9398], ["Zr", 0.6601, 0.7879, 0.6237], ["O", 0.9008, 0.419, 0.8504], ["O", 0.9828, 0.5494, 0.8958], ["Ti", 0.8826, 0.4414, 0.9104], ["Ti", 0.184, 0.4281, 0.8078], ["O", 0.5986, 0.1466, 0.5155], ["O", 0.5724, 0.7504, 0.6807], ["O", 0.5365, 0.6922, 0.8417], ["O", 0.1897, 0.5441, 0.6274], ["Ti", 0.6712, 0.0626, 0.6516], ["O", 0.5931, 0.1817, 0.7612], ["Zr", 0.4137, 0.7375, 0.5637], ["Ti", 0.7676, 0.8626, 0.8529], ["O", 0.4125, 0.431, 0.5335], ["O", 0.8114, 0.0656, 0.6201], ["O", 0.7331, 0.9537, 0.8113], ["O", 0.2861, 0.8548, 0.7381], ["Ti", 0.3344, 0.3463, 0.7293], ["O", 0.9132, 0.8125, 0.5271], ["O", 0.296, 0.4644, 0.6985], ["O", 0.3289, 0.8952, 0.976], ["O", 0.283, 0.3945, 0.8471], ["Zr", 0.8565, 0.9017, 0.594], ["Zr", 0.117, 0.6345, 0.9087], ["O", 0.7388, 0.3006, 0.9745], ["O", 0.8067, 0.5344, 0.943], ["O", 0.7644, 0.9387, 0.951], ["Ti", 0.8856, 0.1449, 0.5775], ["O", 0.5936, 0.664, 0.7693], ["O", 0.7756, 0.1099, 0.773], ["O", 0.4382, 0.2395, 0.7208], ["O", 0.8628, 0.451, 0.7087], ["O", 0.9694, 0.9544, 0.6459], ["O", 0.4005, 0.2217, 0.559], ["O", 0.4154, 0.0755, 0.9265], ["O", 0.1562, 0.792, 0.6378], ["O", 0.3928, 0.8277, 0.896], ["O", 0.7376, 0.5347, 0.7911], ["Ti", 0.208, 0.6691, 0.8266], ["Zr", 0.4517, 0.9615, 0.6283], ["O", 0.5279, 0.9048, 0.9512], ["O", 0.171, 0.0779, 0.9793], ["O", 0.175, 0.6951, 0.7715], ["Ti", 0.7522, 0.4522, 0.7473], ["O", 0.1146, 0.5547, 0.7136], ["O", 0.3464, 0.6447, 0.6076], ["O", 0.7347, 0.6566, 0.6373], ["O", 0.1275, 0.5448, 0.8442], ["O", 0.078, 0.1362, 0.6927], ["O", 0.967, 0.7986, 0.6011], ["O", 0.3931, 0.3372, 0.7828], ["Ti", 0.431, 0.3544, 0.5756], ["Ti", 0.4766, 0.514, 0.943], ["O", 0.2681, 0.6289, 0.8859], ["O", 0.2479, 0.242, 0.6972], ["O", 0.2765, 0.6904, 0.6853], ["O", 0.3125, 0.9218, 0.598], ["O", 0.4603, 0.5309, 0.8063], ["Zr", 0.2182, 0.9889, 0.8384], ["O", 0.7825, 0.3431, 0.6296], ["Ti", 0.2473, 0.1215, 0.6621], ["O", 0.9364, 0.7257, 0.6746], ["O", 0.3627, 0.0423, 0.7346], ["O", 0.0934, 0.8577, 0.7062], ["O", 0.9031, 0.8473, 0.9926], ["Zr", 0.9319, 0.087, 0.893], ["O", 0.3701, 0.8653, 0.5216], ["Ti", 0.2392, 0.8489, 0.6878], ["O", 0.0359, 0.4572, 0.7868], ["O", 0.6544, 0.8908, 0.8796], ["O", 0.6272, 0.0985, 0.9238], ["O", 0.0552, 0.3666, 0.6185], ["O", 0.9372, 0.515, 0.6415], ["O", 0.175, 0.1567, 0.6177], ["Ti", 0.7105, 0.2417, 0.9281], ["O", 0.6637, 0.2093, 0.675], ["Zr", 0.4429, 0.4021, 0.84], ["O", 0.4831, 0.0283, 0.5672], ["O", 0.6545, 0.356, 0.7312], ["O", 0.7988, 0.2236, 0.5527], ["O", 0.3892, 0.4276, 0.9719], ["Ti", 0.6554, 0.294, 0.6289], ["O", 0.4089, 0.2575, 0.8708], ["O", 0.6919, 0.592, 0.8745], ["O", 0.2386, 0.9808, 0.902], ["Ti", 0.5305, 0.3175, 0.7612], ["Ti", 0.7444, 0.6517, 0.9195], ["Ti", 0.2328, 0.6118, 0.7354], ["Ti", 0.4976, 0.1554, 0.8985], ["O", 0.028, 0.1732, 0.9304], ["O", 0.0787, 0.6751, 0.5068], ["O", 0.5564, 0.2702, 0.9306], ["O", 0.5795, 0.3995, 0.6497], ["O", 0.684, 0.5363, 0.7064], ["Ti", 0.3707, 0.9369, 0.9284], ["O", 0.1907, 0.2925, 0.5546], ["O", 0.0788, 0.0708, 0.8616], ["Ti", 0.0748, 0.1788, 0.8238], ["Ti", 0.641, 0.9615, 0.9281], ["O", 0.214, 0.043, 0.5308], ["Ti", 0.5575, 0.4893, 0.6894], ["O", 0.9276, 0.6418, 0.8188], ["O", 0.0133, 0.9799, 0.9286], ["O", 0.3694, 0.0915, 0.6429], ["O", 0.3468, 0.9382, 0.8143], ["O", 0.954, 0.2035, 0.6248], ["O", 0.6603, 0.7047, 0.9544], ["Ti", 0.0183, 0.8221, 0.657], ["Zr", 0.8073, 0.9646, 0.7523], ["O", 0.9456, 0.0116, 0.7271], ["O", 0.3712, 0.4164, 0.621], ["Zr", 0.9198, 0.8591, 0.9316], ["O", 0.036, 0.3569, 0.706], ["O", 0.0781, 0.6507, 0.5858], ["Zr", 0.0972, 0.0004, 0.7326], ["O", 0.2037, 0.3393, 0.7597], ["O", 0.7033, 0.1877, 0.8459], ["Zr", 0.8298, 0.6145, 0.6796], ["Ti", 0.0289, 0.7655, 0.5492], ["O", 0.7339, 0.8159, 0.5681], ["Ti", 0.045, 0.5114, 0.6041], ["O", 0.9261, 0.6082, 0.7402], ["O", 0.7694, 0.3454, 0.8943], ["O", 0.8201, 0.1533, 0.9216], ["O", 0.124, 0.2989, 0.8396], ["Zr", 0.4097, 0.6843, 0.8816], ["Ti", 0.2047, 0.6818, 0.6081], ["Ti", 0.8603, 0.7078, 0.7739], ["O", 0.5651, 0.3118, 0.5788], ["O", 0.4509, 0.6536, 0.9441], ["O", 0.1039, 0.8846, 0.548], ["O", 0.1311, 0.9706, 0.7894], ["O", 0.9984, 0.4837, 0.5554], ["O", 0.7499, 0.7424, 0.8166], ["Ti", 0.1183, 0.2537, 0.7237], ["O", 0.0793, 0.1686, 0.7682], ["O", 0.6818, 0.8942, 0.7339], ["Ti", 0.0067, 0.4923, 0.7337], ["O", 0.5398, 0.0467, 0.6819], ["Ti", 0.2651, 0.2491, 0.8639], ["Ti", 0.457, 0.6579, 0.7897], ["O", 0.5035, 0.6501, 0.5338], ["O", 0.5063, 0.811, 0.5998], ["O", 0.7648, 0.7092, 0.7283]]}, "definitions": "The barrier for holes is the channel's valence edge less the insulator's, and that for electrons is the insulator's conduction edge less the channel's. By our own rule, the glass's valence edge passes over one filled level for every 20 anions, which in oxides usually puts it 0.2 to 0.7 eV under the highest, and with nitrogen can put it further. Its conduction edge passes over up to as many empty levels that are spread over fewer than ten atoms.", "notes_on_the_results": {"caveats": ["The channel has next to no gap in this calculation, and any that the real one has would lower the barrier for electrons."]}, "run_times": ["r²SCAN and HSE06 on the channel's crystal in our DFT code (8 atoms): 59 s on 16 vCPUs (AMD EPYC).", "melt, quench and vibrations of the glass with PET-MAD, 6 runs (102 atoms): 931 to 2,815 s each on 4 vCPUs (AMD EPYC, Intel Xeon).", "r²SCAN relaxation of the glass in our DFT code, 6 runs (102 atoms): 165 to 732 s each on 16 vCPUs (AMD EPYC, Intel Xeon).", "levels of the glass in our DFT code, once with HSE06 and twice with dielectric-dependent PBE0, 6 runs (102 atoms): 257 to 531 s each on 16 vCPUs (AMD EPYC, Intel Xeon).", "melt and quench of the insulator on the channel with PET-MAD, 10 runs (280 atoms): 704 to 1,795 s each on 16 vCPUs (AMD EPYC, Intel Xeon).", "r²SCAN relaxation of the stack in our DFT code, 10 runs (280 atoms): 520 to 1,138 s each on 16 vCPUs (AMD EPYC, Intel Xeon)."]}